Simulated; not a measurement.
{"formula": "TiTaB", "space_group": "Cmcm", "property": "orbital make-up of the electronic states", "method": {"name": "r²SCAN, with Löwdin's projections of the states", "program": "our DFT code", "known_error": "In our tests on 61 crystals, our DFT code and VASP agreed within 0.05 eV on a centre and 1 point on a share nine times in ten, but another choice of orbitals often changes a share by 10 to 60% of itself, and typically moves a centre by 0.1 eV, or by 0.3 for an early metal's d and 0.7 for a metal's p."}, "notes": ["Our DFT code projects the states on free atoms' orbitals, made orthogonal by Löwdin's method, and our own script averages over energy, so counts and shares are approximate.", "A shell's centre is the mean energy of the middle 80% of its filled states, over all its element's atoms, and its marks are the means around their 10% and 90% points. Its count includes its share of the bonds, so a formally empty shell has one too.", "Energies are from the Fermi level, and states are counted down to −17 eV. A shell may have gaps between its marks, so its centre is a mean and needn't be a level. Weight in a distant band can pull a mark far out, and the centre too.", "Densities of states are of both spins, and are converged to about 5%, except beside narrow peaks and in dips. Those at the Fermi level are averaged over about 0.1 eV, so beside a steep edge they take in its tail.", "The rest of the states lies in shells that aren't named, such as most elements' outer s, or in no orbital, as between the atoms. Most metals' empty p shells aren't projected on, so their neighbours' counts and shares take in part of that weight.", "These states are calculated without spin–orbit coupling, which would split Ta 5d.", "The remaining notes are on the crystal's structure and ground state.", "r²SCAN can give a metal moments that are too large, or that the real one lacks, and can choose the wrong order."], "caution": "The crystal's structure or ground state is in some doubt; see the notes after the results.", "values": {"filled_shells": {"Ti 3d": {"electrons_per_atom": 2.8, "centre_eV": -1.24, "lower_mark_eV": -2.9, "upper_mark_eV": -0.3}, "Ta 5d": {"electrons_per_atom": 4.0, "centre_eV": -2.55, "lower_mark_eV": -6.6, "upper_mark_eV": -0.5}, "B 2p": {"electrons_per_atom": 2.6, "centre_eV": -4.32, "lower_mark_eV": -8.5, "upper_mark_eV": -1.4}}, "states_at_the_fermi_level_per_eV_per_atom": 0.48, "mean_states_per_eV_per_atom_in_ranges_from_the_fermi_level": {"−1.5 to 0 eV": 0.86, "−0.3 to 0 eV": 0.57, "0 to 0.3 eV": 0.43, "0 to 1.5 eV": 0.5}, "shares_at_the_fermi_level_percent": {"Ti 3d": 55, "Ta 5d": 36, "B 2p": 5, "the rest": 4}, "states_at_the_fermi_level_per_eV_per_atom_of_its_element": {"Ti 3d": 0.8, "Ta 5d": 0.52, "B 2p": 0.07}}, "structure": {"cell": {"a": 3.272, "b": 15.566, "c": 3.133}, "sites": [["Ti", "4c", 0, 0.1963, 0.25], ["Ta", "4c", 0, 0.4168, 0.25], ["B", "4c", 0, 0.0324, 0.25]], "relaxed_in": "r²SCAN", "starting_structure": "a calculated one from the Alexandria database"}, "ground_state": {"method": "r²SCAN", "program": "our DFT code", "energy_above_hull_meV_per_atom": 67, "magnetic_order": "ferromagnetic", "kind_of_order_is_decided_in_this_method": false}, "notes_on_the_results": {"notes": ["Within 1.5 eV of the Fermi level the density of states, per eV and atom and averaged over about 0.1 eV, is highest (1.14) at −0.60 eV. It stays above half of that from −2.38 to −0.18 eV, which reaches beyond those 1.5 eV. Within 1.5 eV of the Fermi level it is lowest (0.36) at +1.10 eV.", "The remaining notes are on the crystal's structure and ground state.", "The magnetic order is undecided, since the lowest states are too close to rank with confidence."]}, "run_times": {"this_property": ["Our DFT code, r²SCAN single point with density of states (6 atoms, 11×11×11 k-mesh, 8,400-point k-mesh for the density of states, spin-polarised): 24 s on 16 vCPUs (AMD EPYC)."]}}